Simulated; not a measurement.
{"formula": "YPdSb", "space_group": "F-43m", "property": "shifts of the vibrations at Γ with pressure", "method": {"name": "harmonic modes at Γ, from force constants by perturbation theory in r²SCAN, in cells with 1% less and more volume, with the shape and atoms relaxed", "program": "The DFT code, with our own scripts for the modes and their slopes", "known_error": "In our tests on 14 insulators without moments, half of 62 measured slopes, all under 10 cm⁻¹ per GPa, were met within 0.4, and nine in ten within 1.1."}, "notes": ["A Grüneisen parameter is −d ln ν/d ln V, and a slope is that times the frequency over the bulk modulus, both at zero pressure and 0 K.", "In our tests, two codes' Grüneisen parameters differed by up to 0.15 for lines above 170 cm⁻¹, and mostly by up to 0.4 for those from 90 to 150, and none under 90 was compared. For a line near 90 cm⁻¹ that pressure softens fast, they were −5.9 and −4.4.", "Polar modes are taken at their transverse frequencies.", "The values leave out spin–orbit coupling."], "caution": "The crystal's structure or ground state is in some doubt; see the notes after the results.", "values": {"highest_mode_slope_cm-1_per_GPa": 3.5, "highest_mode_gruneisen_parameter": 1.94, "least_gruneisen_parameter_of_modes_from_50_cm-1": 1.94, "modes": [{"frequency_cm-1": 142, "symmetry": "T2", "allowed_in": "Raman and infrared", "gruneisen_parameter": 2.3, "slope_cm-1_per_GPa": 3.4, "kinetic_energy_and_motion": "Pd 51%, Sb 48%; stretches Pd–Sb"}, {"frequency_cm-1": 174, "symmetry": "T2", "allowed_in": "Raman and infrared", "gruneisen_parameter": 1.94, "slope_cm-1_per_GPa": 3.5, "kinetic_energy_and_motion": "Y 72%"}], "bulk_modulus_GPa": 96}, "structure": {"cell": {"a": 6.575}, "sites": [["Y", "4a", 0, 0, 0], ["Pd", "4c", 0.25, 0.25, 0.25], ["Sb", "4b", 0.5, 0.5, 0.5]], "relaxed_in": "r²SCAN", "starting_structure": "a calculated one from the Materials Project"}, "ground_state": {"method": "r²SCAN", "program": "dft", "energy_above_hull_meV_per_atom": 0, "magnetic_order": "none"}, "notes_on_the_results": {"notes": ["A separate calculation of its harmonic spectrum, by frozen waves, found no imaginary mode at its own wavevectors.", "The remaining notes are on the crystal's structure and ground state.", "Without spin–orbit coupling, a narrow gap in r²SCAN of a compound of Sb, Te, Hg or Tl can be too wide as well as too narrow."]}, "run_times": {"this_property": ["r²SCAN relaxation in a fixed cell, 3 runs (3 atoms, 8×8×8 k-mesh, 1 step): 8 s each on 4 vCPUs (AMD EPYC), summing to 24 s.", "r²SCAN DFPT Γ-point phonons with their ground state, 3 runs (3 atoms, 7×7×7 k-mesh): 16 to 17 s each on 4 vCPUs (Intel Xeon), summing to 49 s.", "Together these used 4.9 vCPU-minutes."]}}